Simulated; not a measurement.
{"formula": "Sb", "space_group": "R-3m", "property": "relaxed structure and ground state", "method": {"name": "MS2", "program": "VASP 6.6.1", "in_general": "The crystal is relaxed with density functional theory in VASP, a plane-wave PAW code, using MS2, a meta-GGA functional, with spin. DFT starts from a learned potential's guess (PET-MAD or PET-OMat) where that lies near the starting structure, and from the starting structure too where the guess goes far. A few collinear magnetic orders are tried wherever a moment survives, and the relaxation keeps the starting symmetry unless such an order lowers it. All this is at 0 K, for perfectly ordered crystals, without zero-point energy, spin–orbit coupling, a Hubbard U or long-range dispersion forces. VASP gives the energies, forces and stresses, and our own optimiser moves the atoms and the cell, with the stress corrected for the finite cutoff. In our tests, runs on one structure settled in states up to 0.17 eV per atom apart, and volumes were up to 8% too small."}, "caution": "Some of these results are doubtful; see the notes after them.", "values": {"volume_Å3_per_atom": 29.38, "density_g_per_cm3": 6.88, "formation_energy_eV_per_atom": 0.001, "band_gap_eV": 0.0, "magnetic_order": "none"}, "structure": {"cell": {"a": 4.312, "c": 10.947}, "sites": [["Sb", "6c", 0, 0, 0.2372]], "relaxed_in": "MS2", "starting_structure": "a measured one from the Crystallography Open Database", "before_relaxation": {"space_group": "R-3m", "cell": {"a": 4.308, "c": 11.274}, "sites": [["Sb", "6c", 0, 0, 0.2335]]}}, "measured": ["Measured at 299 K: a = 4.308 Å and c = 11.274 Å (Schiferl and Barrett, Journal of Applied Crystallography, 1969; COD 9009655). The relaxed volume is 2.7% smaller. In the measured cell, the relaxed fractional coordinates put every atom within 0.05 Å of its measured place."], "notes_on_the_results": {"notes": ["Relaxed Sb: space group R-3m, 2 atoms in the primitive cell, 29.38 Å³ per atom, 6.88 g/cm³", "Neighbours: Sb has 6 Sb (3 at 2.93 and 3 at 3.26 Å) [octahedron, uneven bonds, angles 83 to 95°].", "Formation energy: 0.001 eV per atom, from rhombohedral Sb (space group R-3m).", "Magnetism: no moments survive from a start with parallel spins.", "Band gap (MS2): none, as the valence and conduction bands overlap, by at least 0.44 eV. The density of states at the Fermi level, averaged over about 0.1 eV, is 0.11 per eV per atom.", "With the PAW file Sb_sv_GW, MS2's forces can be rough on this run's grid, so the atoms' positions and the cell may be slightly off."], "on_the_method": {"caveats": ["With the PAW file Sb_sv_GW, MS2's forces can be rough on this run's grid, so the atoms' positions and the cell may be slightly off."]}}, "run_times": {"this_calculation": ["VASP, MS2 single point, 2 runs (2 atoms): 44 s (108 k-points, spin-polarised, light settings) and 1.7 min (800 k-points) on 4 vCPUs.", "The learned potential PET-OMat, finite-difference Hessian to precondition DFT's relaxation, 3 runs (2 atoms): 10 to 13 s each on 4 vCPUs, summing to 36 s.", "VASP, MS2 relaxation, 2 runs (2 atoms, 6 steps): 2.2 min (162 k-points) and 2.5 min (196 k-points) on 4 vCPUs (AMD EPYC).", "VASP, MS2 relaxation (2 atoms, 2,000 k-points, 7 steps): 5.4 min on 16 vCPUs (Intel Xeon).", "VASP, MS2 single point with band energies, 2 runs (2 atoms, 9×9×9 k-mesh): 2.5 min (bands at 56 k-points) and 14 min (bands at 1,001 k-points) on 4 vCPUs.", "Together these used 3.0 vCPU-hours."]}}